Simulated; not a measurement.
{"reaction": "Hf(NEt2)4 + NH3 → Hf(NH2)(NEt2)3 + HNEt2", "what": "Exchange of NEt2 in tetrakis(diethylamido)hafnium with NH3, in the gas", "ligands": {"NEt2": "diethylamido", "NH2": "amido"}, "about": "Each species is calculated as one uncharged molecule in vacuum, in its lowest form found, whatever its form in a real solid, liquid or vapour. Molecules are chosen to fill series, and some have never been made.", "series": ["Exchange of NEt2 in M(NEt2)4 with NH3, in the gas", "Exchange of X in HfX4 with NH3, in the gas", "Exchange of NEt2 in Hf(NEt2)4 with a co-reactant, in the gas"], "method": {"program": "The DFT code, in Gaussian basis sets, with all electrons and scalar relativity (X2C).", "structures": "Shapes, conformers and spins were searched with the learned potential OrbMol-v2. The lowest few of each spin were then relaxed in PBE0-D3(BJ), which also gave the harmonic vibrations. That used x2c-TZVPPall on C and H, and the energies' basis on other atoms.", "energies": "Single points on those structures, each with a search for lower electronic states, in x2c-TZVPPall (quadruple zeta from K on) with added diffuse functions, and with no counterpoise correction. Open shells are unrestricted, and so is a singlet where that lowers it. Each species has the spin that is lowest in ωB97M-V, which is the main method. ωB97M(2) is a double hybrid.", "thermal_terms": "An ideal gas at 1 bar, of rigid rotors with PBE0-D3(BJ)'s unscaled harmonic vibrations. The entropy of modes under about 100 cm⁻¹ is damped by Grimme's formula. Only one conformer counts, so entropies and free energies of floppy molecules are rough. All the methods share these terms, and the spin–orbit shift.", "charges_and_bond_orders": "Intrinsic charges and spin populations come from the DFT code's own form of intrinsic atomic orbitals, and bond orders are Wiberg–Mayer indices in similar orbitals.", "spin_orbit_coupling": "Its shift is that of self-consistent two-component PBE0, in a triple-zeta basis with spin–orbit core potentials on heavy atoms. A light degenerate radical has its first-order lowering instead, and a free F, Cl or Br atom has its hydride's shift plus that lowering (an atom's from the DFT code's built-in PBE atom)."}, "check_against_measurements": "This reaction counts as unchecked, as the check had too few cases like it. On 30 measured exchange enthalpies (nearly all the mean, per ligand, of replacing all of a centre's halides, methyls or hydrides with HF or water), ωB97M-V is off by a mean of 5 kJ/mol (11%), and passes the marks that were set beforehand.", "check_of_the_search": "Of 139 random reactions that were searched again, with 2.5 times the effort and other random starts, 0 of 263 species and 2 of 32 saddles came out over 4 kJ/mol lower. The largest fall in a barrier was 41 kJ/mol (13%). The reaction enthalpies moved by a mean of 0.1 kJ/mol (0.04%). That leaves out 1 whose repeat hadn't ended.", "products_less_reactants": {"enthalpy_at_298_K_kJ_per_mol": {"ωB97M-V": 2.5, "PBE0-D3(BJ)": 3.2, "r²SCAN-D4": -0.2, "ωB97M(2)": 6.0}, "agreement": "The 4 values leave its sign open, as at least one is within 4 kJ/mol of zero. They span 6 kJ/mol.", "its_parts_kJ_per_mol": {"ωB97M-V electronic energy": 2.7, "spin–orbit shift": 0.1, "PBE0-D3(BJ) zero-point energy": 3.4, "heating to 298 K": -3.7}, "PBE0-D3(BJ)_entropy_at_298_K_J_per_mol_K": 42, "ωB97M-V_Gibbs_energy_at_1_bar_kJ_per_mol": {"298 K": -10, "500 K": -21, "700 K": -32}, "D3(BJ)_dispersion's_part_of_PBE0's_value_kJ_per_mol": 23.9}, "barrier": {"path": "One step, in the reactant's spin, in which one molecule of the co-reactant binds to the centre, and passes a hydrogen to the leaving ligand's donor atom. No other mechanism was searched, and one may be faster. Any complex of the two reactants isn't calculated here. Where a Lewis acid meets a base such as NH3 or H2O, the barrier from their complex can be higher by 100 kJ/mol or more.", "search": "It's the lowest found in 48 tries with the learned potential OrbMol-v2, refined in PBE0-D3(BJ). Only the potential's own saddle, which lies close by, was followed downhill to both sides.", "check_against_measurements": "This kind of step is unchecked, as the check had no such case. A check on 9 measured activation energies (of β-hydride elimination from alkyls of B, Al and Ga, and of the decay of SiH4, Si2H6 and GeH4) missed its marks, as only 5 gave a saddle in PBE0. With ωB97M-V added for such saddles, 9 of the same cases give one, and ωB97M-V is off by a mean of 10 kJ/mol (6.3%), and most on Si2H6, whose saddle lies under its products. Its changes between like molecules are 83% off, and too few are clear for a verdict.", "from_the_separate_reactants_to_the_saddle_without_tunnelling": {"enthalpy_at_298_K_kJ_per_mol": {"ωB97M-V": 15.4, "PBE0-D3(BJ)": 10.9, "r²SCAN-D4": 9.1, "ωB97M(2)": 17.5}, "agreement": "The 4 values agree on its sign. They span 8 kJ/mol, or 55% of ωB97M-V's.", "its_parts_kJ_per_mol": {"ωB97M-V electronic energy": 21.1, "spin–orbit shift": 0.4, "PBE0-D3(BJ) zero-point energy": -0.6, "heating to 298 K": -5.5}, "PBE0-D3(BJ)_entropy_at_298_K_J_per_mol_K": -168, "ωB97M-V_Gibbs_energy_at_1_bar_kJ_per_mol": {"298 K": 66, "500 K": 99, "700 K": 132}, "D3(BJ)_dispersion's_part_of_PBE0's_value_kJ_per_mol": -16.8}, "saddle_in_PBE0-D3(BJ)": {"imaginary_wavenumber_cm⁻¹": 1256, "breaking": [{"bond": "N–H", "length_Å": 1.282, "order": 0.44}, {"bond": "Hf–N", "length_Å": 2.288, "order": 0.46}], "forming": [{"bond": "N–H", "length_Å": 1.309, "order": 0.4}, {"bond": "Hf–N", "length_Å": 2.31, "order": 0.43}], "moving_hydrogen's_intrinsic_charge_e": 0.29, "centre's_intrinsic_charge_e": 1.4, "atoms_Å": "Hf 0.000 0.000 0.000; C 3.268 0.724 2.621; C 2.491 1.445 1.527; N 1.906 0.578 0.534; C 2.877 -0.163 -0.256; C 3.869 0.685 -1.040; H 2.632 0.001 3.136; H 4.131 0.186 2.223; H 3.639 1.438 3.360; H 1.686 2.014 1.988; H 3.152 2.189 1.060; H 3.439 -0.874 0.367; H 2.329 -0.791 -0.973; H 3.353 1.400 -1.682; H 4.535 1.243 -0.379; H 4.493 0.048 -1.670; C -1.774 -3.606 0.948; C -0.938 -2.917 -0.123; N 0.068 -2.009 0.393; C 1.085 -2.653 1.206; C 1.908 -3.705 0.477; H -2.563 -4.207 0.490; H -2.240 -2.869 1.607; H -1.173 -4.272 1.569; H -0.485 -3.682 -0.768; H -1.613 -2.351 -0.769; H 0.637 -3.110 2.100; H 1.756 -1.876 1.578; H 2.361 -3.285 -0.423; H 1.306 -4.567 0.181; H 2.709 -4.072 1.124; C -0.712 0.063 3.382; C -0.779 1.498 2.899; N -0.805 1.575 1.452; C -0.711 2.929 0.934; C -1.908 3.816 1.248; H -1.571 -0.515 3.036; H 0.192 -0.433 3.020; H -0.701 0.022 4.473; H 0.084 2.053 3.295; H -1.667 1.978 3.334; H -0.602 2.873 -0.156; H 0.207 3.414 1.297; H -2.015 3.982 2.321; H -1.796 4.792 0.773; H -2.832 3.361 0.883; C -0.391 2.619 -3.169; C 0.586 1.609 -2.582; N -0.047 0.445 -1.995; C -0.610 -0.477 -2.963; C 0.418 -1.409 -3.591; H -0.977 2.192 -3.984; H 0.144 3.484 -3.568; H -1.089 2.970 -2.406; H 1.307 1.316 -3.360; H 1.176 2.103 -1.804; H -1.139 0.070 -3.754; H -1.379 -1.082 -2.472; H -0.044 -2.058 -4.339; H 0.873 -2.039 -2.824; H 1.215 -0.848 -4.083; N -2.304 0.067 0.145; H -1.841 0.970 0.929; H -2.843 -0.645 0.618; H -2.842 0.395 -0.646"}}, "rates": {"method": "Transition-state theory for this one path, with no tunnelling or recrossing, for a free precursor molecule in 100 Pa of the co-reactant. It's capped where the step or its reverse would outrun the collisions of hard spheres 5 Å across. Where the two bind by over about 90 kJ/mol, most of the precursor can be held as their complex, and reacts more slowly than this. It's the forward rate alone, in the high-pressure limit, so a small molecule at a reactor's pressure can be far slower, and a surface far faster. The rates aren't checked against measurements, and an error of 10 kJ/mol changes one 8-fold at 300 °C. The methods share their entropies, whose error can be tenfold too, and isn't in the spread.", "200 °C": {"log10_of_the_rate_per_s": {"ωB97M-V": -0.5, "PBE0-D3(BJ)": 0.0, "r²SCAN-D4": 0.2, "ωB97M(2)": -0.7}, "spread_across_methods_in_powers_of_ten": 0.9, "in_ωB97M-V": {"set_by": "the saddle", "ΔH_kJ_per_mol": 16, "log10_of_the_prefactor_of_exp(−ΔH/RT)_per_s": 1.3}}, "300 °C": {"log10_of_the_rate_per_s": {"ωB97M-V": -0.1, "PBE0-D3(BJ)": 0.4, "r²SCAN-D4": 0.5, "ωB97M(2)": -0.2}, "spread_across_methods_in_powers_of_ten": 0.8, "in_ωB97M-V": {"set_by": "the saddle", "ΔH_kJ_per_mol": 17, "log10_of_the_prefactor_of_exp(−ΔH/RT)_per_s": 1.5}}, "400 °C": {"log10_of_the_rate_per_s": {"ωB97M-V": 0.3, "PBE0-D3(BJ)": 0.6, "r²SCAN-D4": 0.8, "ωB97M(2)": 0.1}, "spread_across_methods_in_powers_of_ten": 0.7, "in_ωB97M-V": {"set_by": "the saddle", "ΔH_kJ_per_mol": 18, "log10_of_the_prefactor_of_exp(−ΔH/RT)_per_s": 1.7}}}, "species": [{"species": "Hf(NEt2)4", "name": "tetrakis(diethylamido)hafnium", "formula": "C16H40HfN4", "spin": "singlet", "starts_relaxed": {"by the learned potential": 60, "by DFT, until clearly higher": 2}, "in_PBE0-D3(BJ)": {"bonds_to_the_centre": [{"ligand": "NEt2", "count": 4, "distances_Å": {"Hf–N": 2.042}, "bond_order": 0.94, "relaxed_force_constant_N_per_m": 287, "ligand's_intrinsic_charge_e": -0.33}], "angles_degrees": {"N–Hf–N": [106, 107, 108, 110, 115]}, "centre's_charge_e": {"intrinsic": 1.33, "Bader": 2.45}, "dipole_moment_D": 0.55, "highest_filled_level_eV": -5.54, "orbital_gap_eV": 5.31, "zero_point_energy_kJ_per_mol": 1451.7, "entropy_at_298_K_J_per_mol_K": 817, "strongest_harmonic_infrared_bands_[cm⁻¹,km/mol]": [[2950, 187], [2961, 187], [2993, 146], [3046, 198], [3123, 249]], "atoms_Å": "Hf 0.000 0.000 0.000; C 3.513 0.385 2.147; C 2.782 1.183 1.076; N 2.000 0.373 0.172; C 2.771 -0.381 -0.803; C 3.422 0.459 -1.893; H 2.803 -0.186 2.750; H 4.221 -0.321 1.710; H 4.074 1.047 2.810; H 2.114 1.898 1.565; H 3.509 1.796 0.525; H 3.535 -0.997 -0.307; H 2.104 -1.105 -1.292; H 2.663 0.994 -2.465; H 4.117 1.191 -1.479; H 3.985 -0.176 -2.581; C 0.798 -3.963 -0.553; C 0.713 -2.988 0.613; N -0.299 -1.964 0.449; C -1.655 -2.421 0.690; C -2.008 -2.575 2.162; H 1.569 -4.717 -0.374; H 1.043 -3.435 -1.477; H -0.146 -4.486 -0.711; H 0.545 -3.551 1.542; H 1.684 -2.500 0.740; H -1.841 -3.369 0.165; H -2.356 -1.706 0.242; H -1.924 -1.612 2.669; H -1.341 -3.280 2.662; H -3.030 -2.941 2.283; C -0.224 2.503 3.070; C -0.582 1.115 2.555; N -1.198 1.088 1.244; C -2.491 1.722 1.206; C -3.279 1.390 -0.045; H 0.394 3.038 2.345; H -1.121 3.098 3.246; H 0.324 2.438 4.012; H -1.231 0.618 3.295; H 0.339 0.505 2.531; H -2.401 2.816 1.285; H -3.074 1.409 2.088; H -3.464 0.316 -0.117; H -4.245 1.898 -0.032; H -2.744 1.692 -0.946; C 0.056 2.623 -1.863; C -0.402 1.452 -2.712; N -0.593 0.239 -1.948; C -1.230 -0.810 -2.718; C -0.353 -1.416 -3.806; H -0.669 2.854 -1.078; H 0.181 3.517 -2.477; H 1.017 2.416 -1.385; H -1.352 1.721 -3.205; H 0.322 1.307 -3.527; H -2.153 -0.421 -3.177; H -1.537 -1.609 -2.039; H -0.882 -2.218 -4.326; H 0.558 -1.834 -3.373; H -0.061 -0.675 -4.552"}}, {"species": "NH3", "name": "ammonia", "formula": "H3N", "smiles": "N", "spin": "singlet"}, {"species": "Hf(NH2)(NEt2)3", "name": "amidotris(diethylamido)hafnium", "formula": "C12H32HfN4", "spin": "singlet", "starts_relaxed": {"by the learned potential": 80, "by DFT, until clearly higher": 2}, "in_PBE0-D3(BJ)": {"bonds_to_the_centre": [{"ligand": "NH2", "count": 1, "distances_Å": {"Hf–N": 2.046}, "bond_order": 1.01, "relaxed_force_constant_N_per_m": 290, "ligand's_intrinsic_charge_e": -0.37}, {"ligand": "NEt2", "count": 3, "distances_Å": {"Hf–N": 2.041}, "bond_order": 0.91, "relaxed_force_constant_N_per_m": 287, "ligand's_intrinsic_charge_e": -0.34}], "angles_degrees": {"N–Hf–N": [105, 106, 107, 111, 112, 114]}, "centre's_charge_e": {"intrinsic": 1.36, "Bader": 2.46}, "dipole_moment_D": 0.66, "highest_filled_level_eV": -5.6, "orbital_gap_eV": 5.34, "zero_point_energy_kJ_per_mol": 1153.2, "entropy_at_298_K_J_per_mol_K": 718, "strongest_harmonic_infrared_bands_[cm⁻¹,km/mol]": [[442, 162], [2957, 189], [2967, 227], [3119, 188], [3129, 146]], "atoms_Å": "Hf 0.000 0.000 0.000; N 0.834 -0.201 1.857; H 0.350 -0.252 2.742; H 1.819 -0.328 2.037; C -2.706 -1.767 2.065; C -2.520 -0.580 1.130; N -1.839 -0.878 -0.113; C -2.618 -1.673 -1.026; C -2.049 -1.672 -2.430; H -1.740 -2.214 2.310; H -3.327 -2.536 1.602; H -3.194 -1.461 2.993; H -1.954 0.202 1.670; H -3.498 -0.116 0.925; H -3.649 -1.284 -1.059; H -2.705 -2.714 -0.680; H -1.026 -2.053 -2.446; H -2.032 -0.661 -2.841; H -2.653 -2.297 -3.090; C -2.560 2.741 -1.038; C -1.143 2.357 -1.439; N -0.291 1.985 -0.324; C 0.220 3.105 0.439; C 1.392 3.815 -0.227; H -3.054 1.893 -0.561; H -2.563 3.576 -0.335; H -3.148 3.038 -1.911; H -1.199 1.515 -2.141; H -0.686 3.174 -2.015; H -0.578 3.835 0.636; H 0.541 2.738 1.417; H 1.125 4.191 -1.217; H 2.235 3.131 -0.344; H 1.723 4.667 0.372; C 1.328 0.077 -3.874; C 1.867 0.278 -2.463; N 1.293 -0.605 -1.463; C 1.726 -1.977 -1.624; C 1.227 -2.887 -0.517; H 0.247 0.225 -3.896; H 1.538 -0.923 -4.255; H 1.785 0.793 -4.561; H 2.961 0.153 -2.478; H 1.678 1.310 -2.160; H 1.390 -2.387 -2.587; H 2.826 -2.016 -1.651; H 1.591 -2.564 0.462; H 0.133 -2.911 -0.477; H 1.567 -3.911 -0.679"}}, {"species": "HNEt2", "name": "diethylamine", "formula": "C4H11N", "smiles": "CCNCC", "spin": "singlet"}], "run_times": ["search over shapes, conformers and spins, with the learned potential OrbMol-v2, 4 runs (4 to 61 atoms): 11 to 1,376 s each on 4 vCPUs (AMD EPYC).", "PBE0-D3(BJ) relaxations and vibrations, in the DFT code, 2 runs (49 to 61 atoms): 648 to 899 s each on 32 vCPUs (AMD EPYC).", "single points in four functionals, with PBE0's charges and bond orders, in the DFT code, 3 runs (49 to 65 atoms): 183 to 428 s each on 32 vCPUs (AMD EPYC).", "PBE0-D3(BJ) relaxations and vibrations, in the DFT code, 2 runs (4 to 16 atoms): 7 to 40 s each on 4 vCPUs (AMD EPYC).", "single points in four functionals, with PBE0's charges and bond orders, in the DFT code, 2 runs (4 to 16 atoms): 15 to 66 s each on 4 vCPUs (AMD EPYC).", "PBE0 single points without and with spin–orbit coupling, in the DFT code, 2 runs (61 to 65 atoms): 22 to 33 s each on 32 vCPUs (AMD EPYC).", "PBE0 single points without and with spin–orbit coupling, in the DFT code, 2 runs (4 to 16 atoms): 3 to 6 s each on 4 vCPUs (AMD EPYC).", "PBE0 single points without and with spin–orbit coupling, in the DFT code (49 atoms): 40 s on 16 vCPUs (AMD EPYC).", "search for the saddle point, with the learned potential OrbMol-v2 (65 atoms): 6,706 s on 4 vCPUs (AMD EPYC).", "PBE0-D3(BJ) saddle search and vibrations, in the DFT code (65 atoms): 820 s on 32 vCPUs (AMD EPYC)."]}